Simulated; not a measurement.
{"formula": "Ca2ZrTiSi2O10", "space_group": "P-1", "property": "point defect", "of": {"defect": "La on Ca's site"}, "method": {"name": "r²SCAN supercell at one k-point, searched from several starting structures in PBEsol, corrected for its size, and set against HSE06's band edges", "program": "VASP 6.6.1, with our DFT code for the band edges and the permittivity, and pydefect 0.10.1 for the correction"}, "notes": ["Charges from +1 to −1 were calculated, in a supercell of 80 atoms whose images lie 10.2 Å apart. There, at one mean-value k-point, away from Γ, VASP relaxed ten defect structures with PBEsol, and then, with r²SCAN, the best at each charge that the defect held. A relaxation stops, often at its first step in the second functional, once it is predicted to gain under 4 meV more in the first or 8 meV in the second, and that gain is counted. One that runs out of steps may have up to 50 meV left. The size correction (after Kumagai and Oba) uses a static permittivity of 12 to 28 by axis.", "Only the nearest neighbours are listed, so longer bonds may be left out. In such a compound of Ti, HSE06's gap may be too wide as well as too narrow, and the levels' depths err with it. The edges' error also passes into the formation energies of charged states, and of those with a shallow or localised carrier.", "The remaining notes are on the crystal's structure and ground state.", "In a wide-gap oxide of Ti, V, Nb, Ta, Mo or W, the gap in r²SCAN is typically 0 to 15% below the measured edge of absorption, by our tests."], "caution": "Some of these results are doubtful; see the notes after them.", "structure": {"cell": {"a": 5.415, "b": 5.583, "c": 7.252, "alpha": 104.26, "beta": 102.65, "gamma": 106.41}, "sites": [["Ca", "2i", 0.3373, 0.6684, 0.7041], ["Zr", "1a", 0, 0, 0], ["Ti", "1b", 0, 0, 0.5], ["Si", "2i", 0.323, 0.6858, 0.2556], ["O", "2i", 0.0876, 0.9294, 0.7379], ["O", "2i", 0.0943, 0.6815, 0.3733], ["O", "2i", 0.2724, 0.3915, 0.1113], ["O", "2i", 0.323, 0.8888, 0.1289], ["O", "2i", 0.3894, 0.2396, 0.5691]], "relaxed_in": "r²SCAN", "starting_structure": "a calculated one from the Materials Project"}, "values": {"host_band_gap_eV": 5.01, "stable_charges": [1, 0], "further_charges_may_be_stable": true, "transition_levels": [{"charges": "+1/0", "above_valence_band_eV": 3.83, "below_conduction_band_eV": 1.19, "kind": "electron localised at the defect"}], "formation_energy_with_fermi_level_at_valence_band_top_eV": {"+1": -3.69, "0": 0.14}, "formation_energy_with_fermi_level_in_mid_gap_eV": -1.19, "growth_for_these_energies": {"favours_the_defect": "most", "chemical_potentials_from_elements_at_0_K_eV": {"La": -3.81, "Ca": -2.96}, "in_equilibrium_with": ["the phases into which the crystal would decompose, in its place", "solid ZrO₂ from the Materials Project", "solid CaSiO₃ from the Materials Project", "solid CaTiSiO₅ from the Materials Project", "solid ZrSiO₄ from the Materials Project", "solid CaLa₄Si₃O₁₃ from the Materials Project", "solid Ca₃Ti₂Si₃O₁₂ from the Materials Project"]}, "unpaired_electrons": {"+1": 0, "0": 1}, "capture_of_a_carrier": {"charge_before": 0, "captures": "hole", "zero_phonon_line_eV": 3.83, "relaxation_energy_eV": 0.97, "mean_phonon_energy_meV": 85, "huang_rhys_factor": 11.5, "classical_barrier_to_nonradiative_capture_eV": 2.1, "emission_peak_if_radiative_eV": 2.86, "emission_width_at_300_K_eV": 0.7}}, "ground_state": {"method": "r²SCAN", "program": "our DFT code", "energy_above_hull_meV_per_atom": 10, "magnetic_order": "none"}, "notes_on_the_results": {"notes": ["Aligned by the mean electrostatic potential, HSE06's valence-band top lies 0.74 eV below r²SCAN's, and its conduction-band bottom 0.62 eV above r²SCAN's, whose gap is 3.64 eV with the supercell's settings. Unless it is said below, a deep level stays put while those edges move, so its depth changes by that edge's shift.", "At the level (+1/0) the electron is localised on a single Ti (one with 6 O neighbours). Its energy is taken from the orbital that it fills, in the distorted cell with that orbital empty, since r²SCAN would spread it out, and moves with the conduction-band bottom from r²SCAN to HSE06. It isn't known whether the defect can turn negative, since no starting structure put a second electron into the first one's distortion.", "At a charge of +1, it has 6 O at 2.29 to 2.58 Å, where Ca had 6 O at 2.26 to 2.50 Å. At a charge of 0 the defect has the localised electron. 89% of its orbital is on one Ti. The Ti's 6 bonds to O, of 1.85 to 2.10 Å, lengthen by between 0.04 and 0.12 Å.", "These energies put the crystal 10 meV per atom above its competing phases of other formulas, which is within the functional's error, so it is taken as level with them, which narrows the chemical potentials' range or fixes them.", "At a charge of 0 the defect can capture a hole from the valence-band top, which frees 3.83 eV. The atoms then move, by 2.1 amu^½ Å in mass-weighted distance, and give 0.97 eV to phonons, so the emission peaks at 2.86 eV. Of that relaxation, 0.39 eV is the correction for the cell's size, mostly for the ions' polarisation beyond it. The motion and its forces are only those within the cell. By the forces that set off that motion, the phonons' mean energy is 85 meV, and so the Huang–Rhys factor is 11. That makes the band 0.68 eV wide at half its height in the cold, and 0.70 eV at 300 K. The two states' parabolas cross 2.1 eV up, which is the classical barrier to capture without light. Any error in HSE06's gap passes into these energies. Stiff modes rule the phonons' mean energy, so the Huang–Rhys factor is a lower bound. The hole is taken from its band's edge, though by this method it first traps itself in this crystal, by 1.06 eV, which would lower the zero-phonon line by as much. In our tests in GaN, this method's emission peaks were 0.15 to 0.9 eV too low.", "Where La has a partly filled d or f shell, its levels are less sure, since r²SCAN misplaces such a shell. At a charge of −1 the extra electrons spread widely from each of the search's usual starting structures that settled in PBEsol, whose conduction band lies too low. A DX centre isn't ruled out.", "By this method an electron also traps itself in the perfect crystal, by 0.89 eV, so no more than the rest of its depth binds it to the defect.", "O₂ is taken as no richer than at 1000 K and 1 bar, and all else is at 0 K. With the Fermi level less than 3.69 eV above the valence-band top its energy is below zero, so it would form until it had pushed the Fermi level back."], "on_the_method": {"known_error": "Twenty donors' levels were 0.15 eV from measured ones on average, but the seven deeper than 0.1 eV were 0.4 off and the worst 1.4; formation energies were 0.5 eV off for Schottky and Frenkel pairs, nearly all in halides, and a like calculation of neutral oxygen vacancies was 0.8 eV off."}}, "run_times": {"this_property": ["Our DFT code, r²SCAN single point (16 atoms, 60 k-points): 15 s on 4 vCPUs (Intel Xeon).", "Our DFT code, HSE06 single point with band energies (16 atoms, 36 k-points, bands at 2 k-points): 55 s on 16 vCPUs (AMD EPYC).", "Our DFT code, r²SCAN single point with band energies (16 atoms, 120 k-points, bands at 4 k-points): 9 s on 16 vCPUs (AMD EPYC).", "Our DFT code, r²SCAN DFPT Γ-point phonons, permittivity and Born charges with their ground state (16 atoms, 60 k-points, further k-points of its own for the field's response): 39 s on 16 vCPUs (AMD EPYC).", "pydefect, finite-size charge corrections, 16 runs: 2 to 4 s each on 4 vCPUs, summing to 37 s.", "Its runs, timed or not, include those on the perfect crystal, and any on an element, but not those behind its hull of competing phases."]}}